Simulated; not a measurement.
{"material": "amorphous Zn₀.₇Y₀.₃O₀.₇N₀.₃ on 4H-SiC", "family": "amorphous insulators on GaN and silicon carbide", "design": {"channel": "4H-SiC", "host": "Zn", "guest": "Y", "share": 0.3, "nitrogen": 0.3}, "what": "one cell of amorphous Zn₀.₇Y₀.₃O₀.₇N₀.₃", "formula": "Y19Zn44N19O44", "method": "Quenched from the melt with the learned potential PET-MAD, which also gave the vibrations, and relaxed with its cell in r²SCAN (our DFT code). The gap with vibrations is from one snapshot, so its difference from the gap at rest is noisy. A gap is at Γ. It passes over one filled level for every 20 anions, and up to as many empty ones that are spread over fewer than ten atoms. The optical permittivity is from r²SCAN in VASP.", "check_against_measurements": {"summary": "Barriers for holes were compared with 18 photoemission values from three groups, mostly of simple oxides on GaN. A change of insulator within one group's values was 0.63 eV off, against 1.03 eV for predicting no change, but among the metal oxides alone it was hardly better than predicting no change. Barriers for electrons failed the same check (1.6 eV off, no better than no change), and oxynitrides, the interface's own dipole and the other properties are unchecked.", "properties": {"barrier for holes": {"bar": "missed, with an error in a change of 0.63 eV, where 0.5 was allowed and predicting no change gives 1.03", "least_change_taken_as_resolved": "0.65 eV"}}, "failed": {"barrier for electrons": "an error in a change of 1.63 eV, against a bar of 0.50 and 1.60 for predicting no change"}}, "caveats": ["The hybrid's gaps of these glasses can miss those of real films by about 2 eV either way. Silica's is 9.9 eV against a measured 8.9 (Afanas'ev and Stesmans, 2000), and MgO's barriers on GaN are 2.3 eV for holes and 0.1 for electrons, against a measured 1.2 and 2.8 (Supardan and colleagues, 2019)."], "caution": "Some of these results are doubtful; see the notes after them.", "quench_ps": 14.7, "partly_crystallised": false, "density_g_cm3": 5.191, "optical_permittivity_zz": 4.623, "gap_ev": {"r2scan": 1.622, "hse06": 2.533, "dielectric_dependent_pbe0": 2.984, "dielectric_dependent_pbe0_with_vibrations": 2.907}, "cations": {"Y": {"anions_around": 6.0, "median_bond_angstrom": 2.294}, "Zn": {"anions_around": 3.409, "median_bond_angstrom": 1.978}}, "largest_force_left_ev_angstrom": 0.04, "structure_from_learned_potential": {"lattice_angstrom": [[12.046, 0.0, 0.0], [0.0, 12.046, 0.0], [0.0, 0.0, 12.046]], "sites_fractional": [["O", 0.5704, 0.1732, 0.3578], ["Zn", 0.8014, 0.3939, 0.1542], ["O", 0.3849, 0.5906, 0.7697], ["Zn", 0.5513, 0.9655, 0.8579], ["O", 0.118, 0.4713, 0.9219], ["O", 0.9318, 0.5985, 0.8601], ["O", 0.6185, 0.2732, 0.7937], ["Zn", 0.2896, 0.0121, 0.8495], ["Y", 0.9143, 0.9786, 0.2405], ["Zn", 0.7609, 0.8675, 0.8927], ["O", 0.9867, 0.4208, 0.2589], ["O", 0.1531, 0.4532, 0.4542], ["N", 0.1114, 0.7384, 0.0466], ["N", 0.8254, 0.384, 0.9134], ["Zn", 0.7536, 0.1057, 0.4837], ["O", 0.8014, 0.7588, 0.5353], ["Zn", 0.3028, 0.413, 0.4483], ["N", 0.6991, 0.2182, 0.5783], ["Y", 0.6236, 0.5641, 0.2373], ["Zn", 0.2436, 0.7637, 0.3767], ["Y", 0.6108, 0.3447, 0.4241], ["Zn", 0.8302, 0.3014, 0.585], ["Zn", 0.8832, 0.4956, 0.3562], ["Zn", 0.0902, 0.3459, 0.5574], ["Zn", 0.0608, 0.1169, 0.0826], ["Y", 0.4442, 0.0919, 0.0705], ["O", 0.1865, 0.2941, 0.6904], ["Y", 0.4538, 0.5687, 0.5842], ["Zn", 0.2877, 0.9672, 0.214], ["Y", 0.4573, 0.532, 0.9492], ["O", 0.8252, 0.7573, 0.9894], ["O", 0.6572, 0.3688, 0.2457], ["O", 0.8184, 0.1119, 0.3448], ["N", 0.3006, 0.0877, 0.3279], ["Y", 0.943, 0.2469, 0.3307], ["O", 0.5716, 0.5388, 0.4135], ["O", 0.3547, 0.6694, 0.0035], ["Zn", 0.2134, 0.844, 0.9741], ["O", 0.1476, 0.0847, 0.8307], ["Y", 0.7325, 0.1021, 0.7377], ["Zn", 0.9498, 0.9304, 0.5662], ["O", 0.8133, 0.3711, 0.4347], ["N", 0.2528, 0.8567, 0.8135], ["O", 0.8054, 0.9937, 0.5968], ["Zn", 0.4948, 0.0146, 0.3493], ["Zn", 0.2345, 0.6219, 0.0909], ["Zn", 0.0855, 0.7667, 0.2049], ["Zn", 0.533, 0.3324, 0.1307], ["O", 0.9154, 0.128, 0.789], ["Zn", 0.7213, 0.2837, 0.9735], ["N", 0.5164, 0.9281, 0.4794], ["O", 0.1806, 0.8766, 0.2921], ["O", 0.8042, 0.5556, 0.6728], ["Zn", 0.6199, 0.7167, 0.9965], ["N", 0.9585, 0.342, 0.6752], ["Zn", 0.1258, 0.868, 0.7159], ["O", 0.7863, 0.5436, 0.1183], ["O", 0.9222, 0.7923, 0.223], ["Zn", 0.6322, 0.8874, 0.1686], ["Zn", 0.7976, 0.5638, 0.9562], ["O", 0.7376, 0.7956, 0.754], ["Zn", 0.2497, 0.1913, 0.211], ["Y", 0.6853, 0.1568, 0.2144], ["Zn", 0.3699, 0.7492, 0.8145], ["O", 0.5941, 0.442, 0.6124], ["N", 0.5985, 0.2175, 0.0378], ["Zn", 0.4036, 0.1989, 0.3944], ["O", 0.9734, 0.9228, 0.4066], ["Y", 0.7146, 0.5972, 0.5163], ["O", 0.0988, 0.9949, 0.5997], ["Zn", 0.0105, 0.0143, 0.8802], ["O", 0.541, 0.0122, 0.1982], ["N", 0.6334, 0.7351, 0.1543], ["O", 0.4283, 0.0909, 0.8845], ["O", 0.0442, 0.107, 0.2645], ["Zn", 0.0582, 0.6293, 0.9471], ["O", 0.1022, 0.6728, 0.3475], ["N", 0.5187, 0.8058, 0.888], ["N", 0.6355, 0.5761, 0.8931], ["Zn", 0.4221, 0.8215, 0.0196], ["Y", 0.8976, 0.7217, 0.7205], ["Zn", 0.2836, 0.2924, 0.005], ["O", 0.3341, 0.4351, 0.6046], ["Y", 0.0681, 0.1516, 0.6855], ["O", 0.9585, 0.5744, 0.4852], ["O", 0.0561, 0.2025, 0.4842], ["N", 0.705, 0.0152, 0.903], ["N", 0.439, 0.1989, 0.5611], ["Zn", 0.4863, 0.0502, 0.5823], ["Y", 0.9257, 0.7408, 0.4033], ["Y", 0.1369, 0.627, 0.5419], ["O", 0.1023, 0.5418, 0.6942], ["Zn", 0.558, 0.2733, 0.6433], ["Y", 0.0672, 0.3998, 0.0891], ["Y", 0.6946, 0.4475, 0.7709], ["Y", 0.2497, 0.4579, 0.7698], ["O", 0.4115, 0.3622, 0.3562], ["O", 0.9826, 0.861, 0.8187], ["N", 0.2116, 0.4903, 0.1723], ["Zn", 0.6058, 0.7003, 0.7827], ["Y", 0.1286, 0.0374, 0.4131], ["Zn", 0.4204, 0.8122, 0.4945], ["N", 0.3812, 0.2584, 0.1335], ["Zn", 0.3494, 0.411, 0.2037], ["N", 0.3214, 0.9372, 0.0634], ["N", 0.9693, 0.9967, 0.0403], ["Zn", 0.9359, 0.4875, 0.6095], ["Zn", 0.3202, 0.2589, 0.6294], ["O", 0.5819, 0.6953, 0.6158], ["Y", 0.6656, 0.8652, 0.5958], ["Zn", 0.7998, 0.7145, 0.1514], ["O", 0.7544, 0.9933, 0.1613], ["O", 0.4886, 0.4897, 0.125], ["Zn", 0.8123, 0.0318, 0.0132], ["Zn", 0.9981, 0.4594, 0.8065], ["O", 0.5852, 0.9992, 0.6993], ["O", 0.7835, 0.6199, 0.3415], ["Zn", 0.1232, 0.5141, 0.3039], ["Zn", 0.4987, 0.2417, 0.8951], ["Zn", 0.8991, 0.2763, 0.8299], ["O", 0.3729, 0.3692, 0.8928], ["N", 0.3189, 0.6961, 0.496], ["O", 0.0327, 0.7731, 0.5977], ["Zn", 0.9721, 0.8321, 0.9975], ["O", 0.8517, 0.2481, 0.1632], ["N", 0.1514, 0.2413, 0.0861]]}, "structure_after_r2scan": {"lattice_angstrom": [[11.908, -0.013, -0.195], [-0.013, 12.11, 0.215], [-0.195, 0.215, 12.287]], "sites_fractional": [["O", 0.5615, 0.1705, 0.3581], ["Zn", 0.8099, 0.4121, 0.1782], ["O", 0.3666, 0.5971, 0.7735], ["Zn", 0.5536, 0.9521, 0.8406], ["O", 0.0996, 0.4811, 0.9397], ["O", 0.9152, 0.6173, 0.879], ["O", 0.6351, 0.2527, 0.7753], ["Zn", 0.2943, 0.0127, 0.8534], ["Y", 0.9119, 0.98, 0.2384], ["Zn", 0.7893, 0.8838, 0.8625], ["O", 0.9881, 0.4295, 0.267], ["O", 0.1564, 0.4568, 0.4583], ["N", 0.1027, 0.7462, 0.0544], ["N", 0.838, 0.3557, 0.8887], ["Zn", 0.7462, 0.1068, 0.4684], ["O", 0.801, 0.7533, 0.5344], ["Zn", 0.312, 0.4201, 0.458], ["N", 0.6922, 0.219, 0.5583], ["Y", 0.6226, 0.5644, 0.234], ["Zn", 0.2418, 0.7594, 0.382], ["Y", 0.6111, 0.3422, 0.4128], ["Zn", 0.8289, 0.2959, 0.566], ["Zn", 0.8929, 0.4962, 0.3744], ["Zn", 0.0922, 0.3405, 0.5463], ["Zn", 0.0584, 0.1202, 0.0826], ["Y", 0.4405, 0.0964, 0.0594], ["O", 0.1863, 0.2931, 0.6977], ["Y", 0.4454, 0.572, 0.6141], ["Zn", 0.2825, 0.9648, 0.2051], ["Y", 0.4525, 0.5456, 0.95], ["O", 0.797, 0.7749, 0.9973], ["O", 0.6641, 0.3615, 0.2389], ["O", 0.8194, 0.1191, 0.3341], ["N", 0.3054, 0.0813, 0.3242], ["Y", 0.9514, 0.2478, 0.3283], ["O", 0.5856, 0.5268, 0.4031], ["O", 0.3443, 0.6793, 0.0064], ["Zn", 0.2028, 0.8467, 0.9743], ["O", 0.1495, 0.0816, 0.8314], ["Y", 0.7382, 0.1005, 0.7136], ["Zn", 0.9521, 0.9301, 0.5577], ["O", 0.8187, 0.3597, 0.417], ["N", 0.2457, 0.8602, 0.8177], ["O", 0.8043, 0.9915, 0.5773], ["Zn", 0.4682, 0.016, 0.3451], ["Zn", 0.2348, 0.62, 0.0977], ["Zn", 0.0832, 0.7655, 0.2094], ["Zn", 0.5446, 0.334, 0.1075], ["O", 0.921, 0.115, 0.7681], ["Zn", 0.7794, 0.2731, 0.0088], ["N", 0.5124, 0.9265, 0.4724], ["O", 0.1838, 0.8731, 0.2899], ["O", 0.8064, 0.5462, 0.6802], ["Zn", 0.6238, 0.7649, 0.0059], ["N", 0.9636, 0.321, 0.6448], ["Zn", 0.1391, 0.8672, 0.7], ["O", 0.7822, 0.555, 0.1165], ["O", 0.9201, 0.7955, 0.2253], ["Zn", 0.6191, 0.8909, 0.1836], ["Zn", 0.7706, 0.6053, 0.9598], ["O", 0.7382, 0.7909, 0.7477], ["Zn", 0.2631, 0.1892, 0.2076], ["Y", 0.6702, 0.1514, 0.2212], ["Zn", 0.3574, 0.7487, 0.82], ["O", 0.5868, 0.4427, 0.6182], ["N", 0.6317, 0.2146, 0.0444], ["Zn", 0.3968, 0.201, 0.4004], ["O", 0.9746, 0.9205, 0.4028], ["Y", 0.7117, 0.5915, 0.5207], ["O", 0.1068, 0.9923, 0.5915], ["Zn", 0.0084, 0.0156, 0.8798], ["O", 0.5301, 0.0173, 0.1985], ["N", 0.6257, 0.7409, 0.163], ["O", 0.4452, 0.0761, 0.8826], ["O", 0.0432, 0.1051, 0.2604], ["Zn", 0.054, 0.637, 0.9584], ["O", 0.0985, 0.6722, 0.3543], ["N", 0.5141, 0.8, 0.8868], ["N", 0.6296, 0.5632, 0.8826], ["Zn", 0.4164, 0.8268, 0.0161], ["Y", 0.9003, 0.7128, 0.7172], ["Zn", 0.2838, 0.3051, 0.0117], ["O", 0.3239, 0.4389, 0.6142], ["Y", 0.0782, 0.1446, 0.678], ["O", 0.9543, 0.573, 0.5021], ["O", 0.0738, 0.1999, 0.4686], ["N", 0.7051, 0.0213, 0.8867], ["N", 0.428, 0.1951, 0.5631], ["Zn", 0.4834, 0.0466, 0.5729], ["Y", 0.923, 0.7384, 0.4053], ["Y", 0.1342, 0.621, 0.5482], ["O", 0.084, 0.5547, 0.7061], ["Zn", 0.5565, 0.2706, 0.6344], ["Y", 0.0638, 0.3932, 0.102], ["Y", 0.6928, 0.4332, 0.7755], ["Y", 0.2274, 0.4565, 0.7792], ["O", 0.4067, 0.3621, 0.3598], ["O", 0.9556, 0.8619, 0.8335], ["N", 0.2149, 0.4887, 0.1809], ["Zn", 0.6111, 0.6978, 0.7894], ["Y", 0.1337, 0.0351, 0.407], ["Zn", 0.4203, 0.8072, 0.4956], ["N", 0.3942, 0.2599, 0.13], ["Zn", 0.3583, 0.408, 0.2029], ["N", 0.3174, 0.9443, 0.0564], ["N", 0.9618, 0.0034, 0.0388], ["Zn", 0.948, 0.4801, 0.6396], ["Zn", 0.3219, 0.2645, 0.6386], ["O", 0.581, 0.6939, 0.6119], ["Y", 0.6651, 0.8608, 0.5877], ["Zn", 0.7954, 0.716, 0.1641], ["O", 0.7461, 0.9949, 0.1619], ["O", 0.4921, 0.4878, 0.1206], ["Zn", 0.7977, 0.0289, 0.0143], ["Zn", 0.9503, 0.4627, 0.8759], ["O", 0.5882, 0.992, 0.687], ["O", 0.7888, 0.6193, 0.3424], ["Zn", 0.13, 0.5172, 0.3076], ["Zn", 0.6015, 0.162, 0.899], ["Zn", 0.9133, 0.2708, 0.7904], ["O", 0.3435, 0.4049, 0.9101], ["N", 0.3167, 0.6924, 0.5052], ["O", 0.0356, 0.7772, 0.604], ["Zn", 0.9607, 0.8367, 0.0073], ["O", 0.8896, 0.2822, 0.1394], ["N", 0.1568, 0.2404, 0.0902]]}, "notes_on_the_results": {"known_limit": "Against 12 measured cases on GaN and SiC, ten of this method's conduction edges were within about 0.8 eV, as often high as low. MgO's was about 3 eV too low, and that of an oxide of Al and Ti 1.5 eV too high. So a change in the barrier for electrons between insulators was no better than predicting none. "}, "run_times": ["r²SCAN and HSE06 on the channel's crystal in our DFT code (8 atoms): 8 s on 16 vCPUs (Intel Xeon).", "melt, quench and vibrations of the glass with PET-MAD, 6 runs (126 atoms): 3,114 to 3,399 s each on 4 vCPUs (AMD EPYC).", "r²SCAN relaxation of the glass in our DFT code, 6 runs (126 atoms): 199 to 712 s each on 16 vCPUs (AMD EPYC, Intel Xeon).", "levels of the glass in our DFT code, once with HSE06 and twice with dielectric-dependent PBE0, 6 runs (126 atoms): 423 to 978 s each on 16 vCPUs (AMD EPYC, Intel Xeon).", "melt and quench of the insulator on the channel with PET-MAD, 10 runs (298 atoms): 937 to 2,145 s each on 16 vCPUs (AMD EPYC).", "r²SCAN relaxation of the stack in our DFT code, 10 runs (394 atoms): 238 to 745 s each on 16 vCPUs (AMD EPYC, Intel Xeon)."]}